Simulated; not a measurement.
{"formula": "ScAu", "space_group": "Pm-3m", "property": "relaxed structure and ground state", "method": {"name": "LAK", "program": "VASP 6.6.1", "in_general": "The crystal is relaxed with density functional theory in VASP, a plane-wave PAW code, using LAK, a meta-GGA functional, with spin. DFT starts from a learned potential's guess (PET-MAD or PET-OMat) where that lies near the starting structure, and from the starting structure too where the guess goes far. A few collinear magnetic orders are tried wherever a moment survives, and the relaxation keeps the starting symmetry unless such an order lowers it. All this is at 0 K, for perfectly ordered crystals, without zero-point energy, spin–orbit coupling, a Hubbard U or long-range dispersion forces. VASP gives the energies, forces and stresses, and our own optimiser moves the atoms and the cell, with the stress corrected for the finite cutoff."}, "structure": {"cell": {"a": 3.426}, "sites": [["Sc", "1a", 0, 0, 0], ["Au", "1b", 0.5, 0.5, 0.5]], "relaxed_in": "LAK", "starting_structure": "a measured one from the Crystallography Open Database", "before_relaxation": {"space_group": "Pm-3m", "cell": {"a": 3.37}, "sites": [["Sc", "1a", 0, 0, 0], ["Au", "1b", 0.5, 0.5, 0.5]]}}, "values": {"volume_Å3_per_atom": 20.11, "density_g_per_cm3": 9.99, "formation_energy_eV_per_atom": -0.744, "band_gap_eV": 0.0, "magnetic_order": "none"}, "measured": ["Measured at an unlisted temperature: a = 3.370 Å (Transactions of the Metallurgical Society of AIME 224, 1082, 1962; COD 1510291). The relaxed volume is 5.1% larger."], "notes_on_the_results": {"notes": ["Relaxed ScAu: space group Pm-3m, 2 atoms in the primitive cell, 20.11 Å³ per atom, 9.99 g/cm³", "Neighbours: Sc has 8 Au at 2.97 Å and 6 Sc at 3.43 Å. Au has 8 Sc at 2.97 Å and 6 Au at 3.43 Å.", "Formation energy: −0.744 eV per atom, from hcp Sc (space group P6_3/mmc, ferromagnetic in LAK, unlike the real metal) and fcc Au (space group Fm-3m).", "Magnetism: no moments. No lower state came from starting with parallel spins.", "Band gap (LAK): none, so it is a metal. The density of states at the Fermi level, averaged over about 0.1 eV, is 0.59 per eV per atom."]}, "run_times": {"this_calculation": ["VASP, LAK single point, 3 runs (2 atoms, light settings): from 21 s (11×11×11 k-mesh) to 40 s (11×11×11 k-mesh, spin-polarised) on 4 vCPUs (Intel Xeon), summing to 83 s.", "The learned potential PET-OMat, finite-difference Hessian to precondition DFT's relaxation, 2 runs (2 atoms): 9 to 11 s each on 4 vCPUs (AMD EPYC).", "VASP, LAK relaxation, 2 runs (2 atoms, 3 steps): 69 s (1,372 k-points) and 1.8 min (2,916 k-points) on 4 vCPUs (Intel Xeon).", "VASP, LAK single point with band energies (2 atoms, 1,024 k-points, bands at 118 k-points): 68 s on 4 vCPUs (Intel Xeon).", "Together these used 23 vCPU-minutes."]}}